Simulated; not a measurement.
{"formula": "SrCaGe2O6", "space_group": "C2/c", "property": "orbital make-up of the electronic states", "method": {"name": "r²SCAN, with Löwdin's projections of the states", "program": "our DFT code", "known_error": "In our tests on 61 crystals, our DFT code and VASP agreed within 0.05 eV on a centre and 1 point on a share nine times in ten, but another choice of orbitals often changes a share by 10 to 60% of itself, and typically moves a centre by 0.1 eV, or by 0.3 for an early metal's d and 0.7 for a metal's p."}, "notes": ["Our DFT code projects the states on free atoms' orbitals, made orthogonal by Löwdin's method, and our own script averages over energy, so counts and shares are approximate.", "A shell's centre is the mean energy of the middle 80% of its filled states, over all its element's atoms, and its marks are the means around their 10% and 90% points. Its count includes its share of the bonds, so a formally empty shell has one too.", "What a shell has below the lowest energy that is counted, as in the 2s bands of N, O and F, is left out, so its count can be short.", "Energies are from the valence-band top, and states are counted down to −12 eV, or −17 for Ge 4s. A shell may have gaps between its marks, so its centre is a mean and needn't be a level. Weight in a distant band can pull a mark far out, and the centre too.", "The shares of the highest filled and the lowest empty state are means over any states that are degenerate with them. Those within 0.3 eV can differ, since a flatter band nearby can outweigh that state.", "The empty d shells of Sr and Ca are projected on for the shares, and not for the counts.", "The d shells of Sr and Ca are wide enough to take in part of the neighbours' states, so their weight in the filled states can be too high.", "The remaining notes are on the crystal's structure and ground state.", "The gap in r²SCAN is typically 20 to 30% too narrow, by our tests."], "caution": "Some of these results are doubtful; see the notes after them.", "values": {"filled_shells": {"Ge 4s": {"electrons_per_atom": 0.5, "centre_eV": -7.05, "lower_mark_eV": -9.0, "upper_mark_eV": -5.0}, "Ge 4p": {"electrons_per_atom": 1.0, "centre_eV": -3.84, "lower_mark_eV": -5.9, "upper_mark_eV": -2.0}, "O 2p": {"electrons_per_atom": 5.1, "centre_eV": -2.16, "lower_mark_eV": -5.2, "upper_mark_eV": -0.6}}, "shares_within_0.3_eV_of_the_valence_band_top_percent": {"O 2p": 96, "Ge 4p": 1, "Ca 3d": 1, "the rest": 2}, "shares_within_0.3_eV_of_the_conduction_band_bottom_percent": {"Ge 4s": 21, "O 2p": 14, "Ge 4p": 3, "Sr 4d": 1, "Ca 3d": 1, "the rest": 60}, "shares_of_the_highest_filled_state_percent": {"O 2p": 98, "Ge 4p": 1, "the rest": 1}, "shares_of_the_lowest_empty_state_percent": {"Ge 4s": 20, "O 2p": 12, "Ge 4p": 2, "Sr 4d": 1, "Ca 3d": 1, "the rest": 65}}, "structure": {"cell": {"a": 10.411, "b": 10.349, "c": 5.386, "beta": 98.54}, "sites": [["Sr", "4e", 0, 0.1025, 0.25], ["Ca", "4e", 0, 0.6972, 0.25], ["Ge", "8f", 0.2086, 0.4114, 0.273], ["O", "8f", 0.1213, 0.2848, 0.1356], ["O", "8f", 0.1241, 0.1035, 0.6796], ["O", "8f", 0.1575, 0.4486, 0.575]], "relaxed_in": "r²SCAN", "starting_structure": "a calculated one from the Alexandria database"}, "ground_state": {"method": "r²SCAN", "program": "our DFT code", "energy_above_hull_meV_per_atom": 63, "magnetic_order": "none"}, "notes_on_the_results": {"notes": ["The rest of the states lies in shells that aren't named, such as most elements' outer s, or in no orbital, as between the atoms. At the conduction-band bottom it is so large that the named shells are a poor description. Most metals' empty p shells aren't projected on, so their neighbours' counts and shares take in part of that weight."]}, "run_times": {"this_property": ["Our DFT code, r²SCAN single point with density of states, 2 runs (20 atoms, 80 k-points, 704-point k-mesh for the density of states): 39 to 47 s each on 16 vCPUs (AMD EPYC).", "Of these, the runs added for the analysis of the shells (methods run: r²SCAN) used 10 vCPU-minutes.", "Of these, the runs added for the analysis of the band edges (methods run: r²SCAN) used 13 vCPU-minutes.", "A calculation may also rest on runs that weren't added for it."]}}